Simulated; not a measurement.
{"formula": "SbAs3", "space_group": "Pmmn", "property": "Mössbauer parameters", "of": {"nucleus": "121Sb"}, "method": {"name": "r²SCAN", "program": "dft", "known_error": "In our tests its isomer shifts missed 16 measured ones by 0.5 mm/s on average, and its quadrupole couplings missed 83 measured ones of various elements, three of them Sb's, by 10% in the median."}, "notes": ["The parameters are for atoms at rest. Velocities are for the γ ray of 37.13 keV. The coupling is eQVzz, for the ground level's tabulated quadrupole moment Q of −543 mb (Stone, IAEA, INDC(NDS)-0833, 2021).", "The isomer shift is against InSb, from the density at the nucleus by a straight line that is fitted to the measured shifts of 16 sites. In our tests that line put InSb itself at +0.47 mm/s, and not at zero. How well it ranks similar crystals hasn't been tested.", "Spin–orbit coupling is left out, which can move the gradients at and beside Sb. In our tests it moved some heavy elements' by next to nothing, and Bi's in Bi₂Se₃ by over half."], "caution": "The crystal's structure or ground state is in some doubt; see the notes after the results.", "structure": {"origin_choice": 2, "cell": {"a": 5.695, "b": 7.642, "c": 4.488}, "sites": [["Sb", "2a", 0.25, 0.25, 0.0456], ["As", "2b", 0.25, 0.75, 0.0856], ["As", "4e", 0.25, 0.5062, 0.449]], "relaxed_in": "r²SCAN", "starting_structure": "a calculated one from the Alexandria database"}, "values": {"sites": {"Sb": {"isomer_shift_mm_per_s": -3.03, "quadrupole_coupling_mm_per_s": 3.65, "Vzz_1e21_V_per_m2": -8.32, "asymmetry": 0.13, "Vzz_axis": "along c"}}}, "ground_state": {"method": "r²SCAN", "program": "dft", "energy_above_hull_meV_per_atom": 38, "magnetic_order": "none"}, "notes_on_the_results": {"notes": ["By Löwdin's projections, Sb's valence shell holds 1.76 s and 2.92 p electrons, of which the p orbital along the axis of Vzz holds 1.02 electrons, and the two across it 0.95 each on average. These counts move charge from anions to cations, so they compare only between sites with like neighbours, and to about 0.03 electron. In our tests an imbalance of under 0.2 electron followed the gradient poorly. In a few test crystals an s electron was worth about −19 mm/s of shift, and a p electron +1.", "The remaining notes are on the crystal's structure and ground state.", "Another structure of this formula, one from Alexandria in space group R-3m, whose strongest bonds, judged by their lengths, form layers, lies 21 meV per atom below the crystal."]}, "run_times": {"this_property": ["r²SCAN single point with electric field gradients, 2 runs (8 atoms): 16 s (980 k-points) and 25 s (2,080 k-points) on 16 vCPUs (Intel Xeon).", "r²SCAN single point (8 atoms, 480 k-points): 45 s on 4 vCPUs (Intel Xeon).", "Together these used 14 vCPU-minutes."]}}